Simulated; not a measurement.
{"formula": "Ba5Mg4Zn", "space_group": "P4/mmm", "property": "plasma frequency and Fermi velocity", "method": {"name": "r²SCAN", "program": "The DFT code and BoltzTraP2 26.3.1", "known_error": "In our tests on 28 metals, its plasma frequencies missed the measured ones by 13% in the median and were mostly too high, most of all in the magnets Fe and FeSn, at 1.7 and 2.6 times the measured."}, "notes": ["BoltzTraP2 interpolated the bands from 144 irreducible k-points. The sums over the Fermi surface are at 300 K, without spin–orbit coupling. The plasma frequency is Drude's, unscreened. All electrons are taken to have one mean free path λ, which isn't calculated. Correlations that make electrons heavier are left out."], "values": {"plasma_frequency_eV": 3.72, "rms_fermi_velocity_1e5_m_per_s": 5.25, "resistivity_times_mean_free_path_1e-16_ohm_m2": 19.4, "lowest_plasma_frequency_eV": 3.47, "highest_plasma_frequency_eV": 3.83, "resistivity_times_mean_free_path_along_best_axis_1e-16_ohm_m2": 17.6, "resistivity_times_mean_free_path_along_worst_axis_1e-16_ohm_m2": 24.2}, "structure": {"cell": {"a": 4.272, "c": 22.028}, "sites": [["Ba", "1a", 0, 0, 0], ["Ba", "2g", 0, 0, 0.2048], ["Ba", "2g", 0, 0, 0.4118], ["Mg", "2h", 0.5, 0.5, 0.1028], ["Mg", "2h", 0.5, 0.5, 0.3068], ["Zn", "1d", 0.5, 0.5, 0.5]], "relaxed_in": "r²SCAN", "starting_structure": "a calculated one from the Alexandria database"}, "ground_state": {"method": "r²SCAN", "program": "dft", "energy_above_hull_meV_per_atom": 33, "magnetic_order": "none"}, "notes_on_the_results": {"notes": ["The plasma frequency is 3.83 eV in the ab plane and 3.47 along c, with a root mean square of 3.72. On their own k-mesh, these sums have 0.77 states per eV and atom at the Fermi level.", "The resistivity times λ is 17.6 × 10⁻¹⁶ Ω m² in the ab plane and 24.2 along c, with a harmonic mean of 19.4."]}, "run_times": {"this_property": ["r²SCAN single point with band energies (10 atoms, 128 k-points, bands at 40 k-points): 26 s on 4 vCPUs (AMD EPYC).", "r²SCAN single point with band energies, 4 runs (10 atoms, 128 k-points): from 12 s (bands at 63 k-points) to 27 s (bands at 320 k-points) on 16 vCPUs (AMD EPYC), summing to 75 s.", "BoltzTraP2, band interpolation and Boltzmann transport, 3 runs (10 atoms, 11 bands): from 6 s (63 irreducible k-points) to 8 s (144 irreducible k-points) on 4 vCPUs (AMD EPYC), summing to 21 s.", "Together these used 23 vCPU-minutes."]}}